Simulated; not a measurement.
{"formula": "Na3Pu2TiS6", "space_group": "C2/m", "property": "band gap", "method": {"name": "HSE06, without phonons or spin–orbit coupling", "program": "dft", "known_error": "We have no test on such magnets, and in our tests on four magnetic dioxides of actinides HSE06 missed the measured gap by 0.3 eV on average."}, "notes": ["The least direct gap is taken within one spin.", "HSE06's band edges were sought on its k-mesh, at points where the ground state's bands lie at or near their edges, and where its own levels pointed to a narrower gap. So a place that symmetry doesn't fix is usually taken from those bands, and is only rough.", "HSE06 can hold up moments and open a false gap in a compound that is really a metal, as many with one d electron or a mixed valence are.", "HSE06 with spin–orbit coupling isn't set up here for magnets.", "Spin–orbit coupling, which is left out, splits a partly filled f shell, and may change this gap markedly.", "Coordinates of k are in the reciprocal axes of the conventional cell.", "The remaining notes are on the crystal's structure and ground state.", "A partly filled 5f shell has several states in r²SCAN, and a calculation can end in one that is up to 0.1 eV per atom above the lowest, with another gap and another ranking of the magnetic orders.", "r²SCAN puts the filled 5f levels of plutonium too high and the empty ones too low, so the real gap may be much wider than r²SCAN's.", "r²SCAN can choose the wrong magnetic order, or give one to a crystal that really has none."], "caution": "The crystal's structure or ground state is in some doubt; see the notes after the results.", "structure": {"cell": {"a": 6.773, "b": 11.892, "c": 6.983, "beta": 109.25}, "sites": [["Na", "2a", 0, 0, 0], ["Na", "4g", 0, 0.333, 0], ["Pu", "4h", 0, 0.1659, 0.5], ["Ti", "2d", 0, 0.5, 0.5], ["S", "4i", 0.2614, 0, 0.7246], ["S", "8j", 0.2282, 0.3465, 0.7232]], "relaxed_in": "r²SCAN", "starting_structure": "a calculated one from the Alexandria database"}, "values": {"band_gap_eV": 1.42, "gap_type": "indirect", "valence_top_at": "near k = (0.3, 0, 0.03)", "conduction_bottom_at": "zone-boundary point k = (0, 1, 0)", "least_direct_gap_eV": 1.64, "least_direct_gap_at": "zone-boundary point k = (0, 1, 0)", "band_gap_with_spin_orbit_eV": null}, "ground_state": {"method": "r²SCAN", "program": "dft", "energy_above_hull_meV_per_atom": 32, "band_gap_eV": 0.1, "band_gap_with_spin_orbit_eV": 0.0, "magnetic_order": "ferromagnetic", "kind_of_order_is_decided_in_this_method": false}, "notes_on_the_results": {"notes": ["Both edges belong to the majority spin.", "The remaining notes are on the crystal's structure and ground state.", "The ground state's moments on plutonium are the spins alone, without the orbital moments that spin–orbit coupling brings. The real moments on plutonium, and their order, may be quite different, or they may vanish.", "The magnetic order is undecided, since the lowest states are too close to rank with confidence.", "The gap depends on the order: in r²SCAN and on the same k-points, another state, with opposed spins and no net moment, has a gap that is 0.13 eV wider."]}, "run_times": {"this_property": ["HSE06 single point with band energies, 2 runs (12 atoms, 3×3×3 k-mesh, bands at 8 k-points, spin-polarised): 3.7 to 4.6 min each on 16 vCPUs (Intel Xeon).", "PBEsol+U single point, 2 runs (12 atoms, 12 k-points, spin-polarised): 11 to 34 s each on 4 vCPUs (Intel Xeon).", "PBEsol+U search for the lowest filling of the orbitals (12 atoms, 12 k-points, spin-polarised, light settings): 79 s on 4 vCPUs (Intel Xeon).", "Together these used 2.3 vCPU-hours."]}}